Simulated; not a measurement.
{"formula": "PaHBr2", "space_group": "R3m", "property": "plasma frequency and Fermi velocity", "method": {"name": "r²SCAN+rVV10", "program": "The DFT code and BoltzTraP2 26.3.1", "known_error": "In our tests on 28 metals, its plasma frequencies missed the measured ones by 13% in the median and were mostly too high, most of all in the magnets Fe and FeSn, at 1.7 and 2.6 times the measured."}, "notes": ["BoltzTraP2 interpolated the bands from 598 irreducible k-points. The sums over the Fermi surface are at 300 K, without spin–orbit coupling. The plasma frequency is Drude's, unscreened. All electrons are taken to have one mean free path λ, which isn't calculated. Correlations that make electrons heavier are left out.", "In reality an actinide's 5f bands are much changed by spin–orbit coupling and by correlation, which are left out, so these figures are only a rough guide wherever those bands reach the Fermi level.", "These are the figures of the magnetic order that is given, and can change much with that order.", "The remaining notes are on the crystal's structure and ground state.", "Few compounds of Pa have been made, so a missing competing phase is likelier than usual.", "A partly filled 5f shell has several states in r²SCAN, and a calculation can end in one that is up to 0.1 eV per atom above the lowest, with another gap and another ranking of the magnetic orders. In our tests, r²SCAN's volumes for metals with moments on uranium, plutonium or americium ran from 6% too small to 15% too large.", "The ground state's moments on protactinium are the spins alone, without the orbital moments that spin–orbit coupling brings. The real moments on protactinium, and their order, may be quite different, and in many such metals they vanish.", "DFT can miss strong correlation in the 5f bands of protactinium, so the real states at the Fermi level may be quite different.", "Without a U, r²SCAN+rVV10 can turn an insulating oxide or halide with moments into a metal.", "r²SCAN+rVV10 can give a metal moments that are too large, or that the real one lacks, and can choose the wrong order."], "caution": "Some of these results are doubtful; see the notes after them.", "values": {"plasma_frequency_eV": 0.3, "rms_fermi_velocity_1e5_m_per_s": 1.36, "resistivity_times_mean_free_path_1e-16_ohm_m2": 795, "lowest_plasma_frequency_eV": 0.02, "highest_plasma_frequency_eV": 0.37, "resistivity_times_mean_free_path_along_best_axis_1e-16_ohm_m2": 531, "resistivity_times_mean_free_path_along_worst_axis_1e-16_ohm_m2": null, "spin_polarisation_of_current_percent": 100}, "structure": {"cell": {"a": 3.852, "c": 21.693}, "sites": [["Pa", "3a", 0, 0, 0], ["H", "3a", 0, 0, 0.3333], ["Br", "3a", 0, 0, 0.5724], ["Br", "3a", 0, 0, 0.7609]], "relaxed_in": "r²SCAN+rVV10", "starting_structure": "a calculated one from the Alexandria database"}, "ground_state": {"method": "r²SCAN+rVV10", "program": "dft", "energy_above_hull_meV_per_atom": 0, "magnetic_order": "ferromagnetic", "kind_of_order_is_decided_in_this_method": false}, "notes_on_the_results": {"notes": ["The plasma frequency is 0.37 eV in the ab plane and 0.02 along c, with a root mean square of 0.30.", "The resistivity times λ is 531 × 10⁻¹⁶ Ω m² in the ab plane and 98000 along c, with a harmonic mean of 795. A product of over 999 isn't given as a value, since it is only rough, and the k-mesh's noise can make it far too low.", "The mean plasma frequency is 0.30 eV for the majority spin and 0.00 eV for the minority spin, which add in squares. In these sums the two spins have 0.04 and 0.00 states per eV and atom. With one relaxation time, the current's spin polarisation is 100%, in favour of the majority spin.", "A plasma frequency under 0.2 eV may be mostly the k-mesh's noise.", "In this method it has few carriers, whose number rests on a slight overlap of the bands, so these figures are only rough.", "The remaining notes are on the crystal's structure and ground state.", "The crystal's relaxation began in space group Cm with 4 atoms in the primitive cell, and ended within 0.03 Å of the higher symmetry of space group R3m.", "The magnetic order is undecided, since the lowest states are too close to rank with confidence."]}, "run_times": {"this_property": ["r²SCAN+rVV10 single point with band energies, 5 runs (4 atoms, 2,312 k-points, spin-polarised): from 22 s (bands at 598 k-points) to 82 s (bands at 320 k-points) on 16 vCPUs, summing to 3.0 min.", "BoltzTraP2, band interpolation and Boltzmann transport, 3 runs (4 atoms, 4 bands): from 4 s (98 irreducible k-points) to 7 s (598 irreducible k-points) on 4 vCPUs (AMD EPYC), summing to 16 s.", "Together these used 49 vCPU-minutes."]}}